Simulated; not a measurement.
{"formula": "LaRhTeO6", "space_group": "P-31c", "property": "quasiparticle band gap", "method": {"name": "G₀W₀ from r²SCAN, without phonons or spin–orbit coupling, but for the values that name the coupling", "program": "dft", "known_error": "In our tests on nine compounds of Fe, Co, Ni, Ru or Pt without moments, whose gaps are under 3 eV, G₀W₀ from r²SCAN missed the measured gap by 0.25 eV on average, and was usually too wide."}, "notes": ["For the gap with spin–orbit coupling, each band edge is moved as the coupling moves it in r²SCAN.", "Excitons absorb light below this gap: by some tens of meV in a covalent semiconductor, by up to several tenths of an eV in an oxide, and by 1 to 4 eV where molecular ions or separate groups, such as NO₂⁻ or VO₄³⁻, hold them.", "The DFT code gives the quasiparticle levels, and our own scripts extrapolate them in plane waves and k-points and interpolate them onto a denser mesh of k-points.", "Coordinates of k are in the reciprocal axes of the conventional cell."], "caution": "Some of these results are doubtful; see the notes after them.", "values": {"band_gap_eV": 3.99, "gap_type": "indirect", "valence_top_at": "M", "conduction_bottom_at": "Γ", "least_direct_gap_eV": 4.08, "least_direct_gap_at": "near k = (0.56, −0.28, 0.47)", "numerical_error_eV": 0.05, "quasiparticle_weight_at_valence_top": 0.74, "quasiparticle_weight_at_conduction_bottom": 0.8, "gap_between_the_same_states_in_r²SCAN_eV": 2.83, "gap_between_the_same_states_with_bare_exchange_eV": 12.1, "band_gap_with_spin_orbit_eV": 3.94, "least_direct_gap_with_spin_orbit_eV": 4.04}, "structure": {"cell": {"a": 5.238, "c": 10.396}, "sites": [["La", "2b", 0, 0, 0], ["Rh", "2c", "1/3", "2/3", 0.25], ["Te", "2d", "2/3", "1/3", 0.25], ["O", "12i", 0.0135, 0.3723, 0.6457]], "relaxed_in": "r²SCAN", "starting_structure": "a calculated one from the Alexandria database"}, "ground_state": {"method": "r²SCAN", "program": "dft", "energy_above_hull_meV_per_atom": 0, "band_gap_eV": 2.55, "band_gap_with_spin_orbit_eV": 2.51, "magnetic_order": "none"}, "notes_on_the_results": {"notes": ["In r²SCAN the valence-band top is at a point near k = (0.51, −0.25, 0.31), where G₀W₀'s band is too near its own top to tell which is higher.", "In r²SCAN the conduction-band bottom is at a point near k = (0.38, 0.21, 0.5), where G₀W₀'s band is too near its own bottom to tell which is lower.", "In r²SCAN, G₀W₀'s two edge states lie 0.29 eV farther apart than r²SCAN's own band edges.", "On 32 k-points, with the screening and the empty bands cut off at 100 eV, G₀W₀'s gap is an unconverged 3.94 eV. Extrapolating the mesh, from 12 and 32 points, changes that by −0.01 eV. Extrapolating the basis, by runs with harder PAW files and cutoffs of up to 260 eV on a coarser mesh, and by a remainder that is fitted to higher cutoffs in small cells, changes it by +0.06 eV. The numerical error is about ±0.05 eV, mostly from the basis."]}, "run_times": {"this_property": ["G₀W₀@r²SCAN quasiparticle energies with their ground state, 4 runs (18 atoms): from 15 s (4 k-points, 641 bands, 100 eV screening cutoff) to 36 s (4 k-points, 1,269 bands, 165 eV screening cutoff) on 4 vCPUs (Intel Xeon), summing to 98 s.", "G₀W₀@r²SCAN quasiparticle energies with their ground state, 2 runs (18 atoms): 58 s (32 k-points, 641 bands, 100 eV screening cutoff) and 71 s (4 k-points, 2,432 bands, 260 eV screening cutoff) on 16 vCPUs (Intel Xeon).", "r²SCAN single point with band energies, 2 runs (18 atoms, 48 k-points): 7 s (bands at 3 k-points) and 8 s (bands at 2 k-points) on 4 vCPUs (Intel Xeon).", "r²SCAN+SOC single point with band energies (18 atoms, 48 k-points, with a search for the band edges over many further k-points): 24 s on 16 vCPUs (Intel Xeon).", "Together these used 48 vCPU-minutes."]}}